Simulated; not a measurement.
{"formula": "AsP", "space_group": "P3m1", "property": "plasma frequency and Fermi velocity", "method": {"name": "r²SCAN+rVV10", "program": "The DFT code and BoltzTraP2 26.3.1", "known_error": "In our tests on 28 metals, its plasma frequencies missed the measured ones by 13% in the median and were mostly too high, most of all in the magnets Fe and FeSn, at 1.7 and 2.6 times the measured."}, "notes": ["BoltzTraP2 interpolated the bands from 1238 irreducible k-points. The sums over the Fermi surface are at 300 K, without spin–orbit coupling. The plasma frequency is Drude's, unscreened. All electrons are taken to have one mean free path λ, which isn't calculated. Correlations that make electrons heavier are left out."], "caution": "Some of these results are doubtful; see the notes after them.", "values": {"plasma_frequency_eV": 0.91, "rms_fermi_velocity_1e5_m_per_s": 3.19, "resistivity_times_mean_free_path_1e-16_ohm_m2": 201, "lowest_plasma_frequency_eV": 0.85, "highest_plasma_frequency_eV": 1.02, "resistivity_times_mean_free_path_along_best_axis_1e-16_ohm_m2": 161, "resistivity_times_mean_free_path_along_worst_axis_1e-16_ohm_m2": 229}, "structure": {"cell": {"a": 3.438, "c": 4.575}, "sites": [["As", "1a", 0, 0, 0], ["P", "1b", "1/3", "2/3", 0.2841]], "relaxed_in": "r²SCAN+rVV10", "starting_structure": "a calculated one from the Alexandria database"}, "ground_state": {"method": "r²SCAN+rVV10", "program": "dft", "energy_above_hull_meV_per_atom": 66, "magnetic_order": "none"}, "notes_on_the_results": {"notes": ["The plasma frequency is 0.85 eV in the ab plane and 1.02 along c, with a root mean square of 0.91. On their own k-mesh, these sums have 0.072 states per eV and atom at the Fermi level.", "The resistivity times λ is 229 × 10⁻¹⁶ Ω m² in the ab plane and 161 along c, with a harmonic mean of 201.", "In this method it has few carriers, whose number rests on a slight overlap of the bands, so these figures are only rough.", "The remaining notes are on the crystal's structure and ground state.", "Another structure of this formula, one from the Materials Project in space group C2/m, lies 41 meV per atom below the crystal.", "The ground state's bands, in r²SCAN+rVV10, touch or overlap only slightly, and that functional can close a real gap."]}, "run_times": {"this_property": ["r²SCAN+rVV10 single point with band energies, 5 runs (2 atoms, 972 k-points): from 6 s (bands at 181 k-points) to 28 s (bands at 1,238 k-points) on 4 vCPUs, summing to 87 s.", "BoltzTraP2, band interpolation and Boltzmann transport, 3 runs (2 atoms, 2 bands): from 7 s (181 irreducible k-points) to 15 s (1,238 irreducible k-points) on 4 vCPUs (AMD EPYC), summing to 35 s.", "Together these used 8.1 vCPU-minutes."]}}